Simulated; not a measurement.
{"formula": "Y2Ni2Se", "space_group": "R-3m", "property": "Bader charges", "method": {"name": "r²SCAN, with Bader's analysis of the density", "program": "our DFT code", "known_error": "In our tests on over 100 crystals, our DFT code's and VASP's mean charges of an element differed by 0.01 e in the median, and by about 0.3 e at most, in perchlorates, where our DFT code's match a calculation with all the electrons."}, "notes": ["A Bader charge is not an oxidation state: in a salt it's usually smaller, and in an alloy it also counts how the atoms share the space.", "Our own script averages the atoms' charges, and gives any maximum of the density on a bond between two like atoms of a non-metal or metalloid to those atoms.", "Electrons between the atoms, as in an electride, count as an atom's unless the density has a maximum there."], "caution": "The crystal's structure or ground state is in some doubt; see the notes after the results.", "structure": {"cell": {"a": 3.935, "c": 22.666}, "sites": [["Y", "6c", 0, 0, 0.4176], ["Ni", "6c", 0, 0, 0.1694], ["Se", "3a", 0, 0, 0]], "relaxed_in": "r²SCAN", "starting_structure": "a calculated one from the Alexandria database"}, "values": {"mean_charges_e": {"Y": 1.75, "Ni": -1.01, "Se": -1.49}, "mean_basin_volumes_Å3": {"Y": 15.7, "Ni": 18.9, "Se": 32.1}}, "ground_state": {"method": "r²SCAN", "program": "our DFT code", "energy_above_hull_meV_per_atom": 0, "magnetic_order": "antiferromagnetic", "kind_of_order_is_decided_in_this_method": false}, "notes_on_the_results": {"notes": ["The remaining notes are on the crystal's structure and ground state.", "The magnetic order is undecided, since the lowest states are too close to rank with confidence. DFT often gives a metal weak moments that the real one lacks, so this one's may not be real."]}, "run_times": {"this_property": ["Our DFT code, r²SCAN single point with Bader charges (10 atoms, 675 k-points, spin-polarised): 24 s on 16 vCPUs (AMD EPYC)."]}}